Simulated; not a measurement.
{"formula": "C20H16Cl4", "space_group": "P-1", "property": "point defect", "of": {"defect": "C vacancy", "site": ["C", "2i", 0.1158, 0.8216, 0.6059]}, "method": {"name": "r²SCAN+rVV10 supercell at one k-point, searched from several starting structures in PBEsol, corrected for its size, and set against HSE06's band edges", "program": "VASP 6.6.1, with our DFT code for the band edges and the permittivity, and pydefect 0.10.1 for the correction"}, "notes": ["Only the nearest neighbours are listed, so longer bonds may be left out.", "The remaining notes are on the crystal's structure and ground state.", "In a crystal of molecules, the gap in r²SCAN+rVV10 was typically 35 to 45% narrower than by G₀W₀ in our tests."], "caution": "Some of these results are doubtful; see the notes after them.", "values": {"stable_charges": null, "transition_levels": null, "formation_energy_with_fermi_level_at_valence_band_top_eV": null, "formation_energy_with_fermi_level_in_mid_gap_eV": null}, "structure": {"cell": {"a": 6.946, "b": 8.674, "c": 14.86, "alpha": 73.01, "beta": 77.62, "gamma": 70.17}, "sites": [["C", "2i", 0.0035, 0.0548, 0.253], ["C", "2i", 0.0651, 0.0593, 0.3452], ["C", "2i", 0.088, 0.7689, 0.8109], ["C", "2i", 0.0877, 0.6227, 0.7729], ["C", "2i", 0.1158, 0.8216, 0.6059], ["C", "2i", 0.1329, 0.4058, 0.2129], ["C", "2i", 0.1835, 0.5546, 0.3268], ["C", "2i", 0.196, 0.6439, 0.6707], ["C", "2i", 0.1937, 0.4074, 0.3038], ["C", "2i", 0.2428, 0.5458, 0.4124], ["C", "2i", 0.2632, 0.2509, 0.3665], ["C", "2i", 0.2797, 0.0964, 0.3346], ["C", "2i", 0.303, 0.2737, 0.1712], ["C", "2i", 0.3094, 0.3905, 0.4754], ["C", "2i", 0.3184, 0.2433, 0.4527], ["C", "2i", 0.3713, 0.9785, 0.8963], ["C", "2i", 0.3797, 0.2981, 0.0754], ["C", "2i", 0.3821, 0.1182, 0.2334], ["C", "2i", 0.4544, 0.8252, 0.9588], ["C", "2i", 0.4593, 0.0073, 0.8012], ["H", "2i", 0.0077, 0.7607, 0.8831], ["H", "2i", 0.0729, 0.8126, 0.5416], ["H", "2i", 0.0875, 0.9323, 0.3912], ["H", "2i", 0.1125, 0.013, 0.7257], ["H", "2i", 0.1225, 0.5283, 0.1636], ["H", "2i", 0.1338, 0.9792, 0.2133], ["H", "2i", 0.1295, 0.6757, 0.2777], ["H", "2i", 0.1822, 0.5064, 0.8147], ["H", "2i", 0.1849, 0.5485, 0.6394], ["H", "2i", 0.2493, 0.752, 0.8157], ["H", "2i", 0.2406, 0.8805, 0.583], ["H", "2i", 0.2387, 0.66, 0.4297], ["H", "2i", 0.3599, 0.6177, 0.6746], ["H", "2i", 0.3573, 0.3837, 0.5415], ["H", "2i", 0.3699, 0.122, 0.5021], ["H", "2i", 0.3779, -0.0132, 0.3789], ["Cl", "2i", 0.1673, 0.1314, 0.9359], ["Cl", "2i", 0.2644, 0.4795, 0.9965], ["Cl", "2i", 0.3574, 0.7891, 0.0768], ["Cl", "2i", 0.3734, 0.205, 0.7272]], "relaxed_in": "r²SCAN+rVV10", "starting_structure": "a measured one from the Crystallography Open Database"}, "ground_state": {"method": "r²SCAN+rVV10", "program": "our DFT code", "energy_above_hull_meV_per_atom": 162, "magnetic_order": "none"}, "notes_on_the_results": {"notes": ["Charges from +2 to −2 were calculated, in a supercell of 160 atoms whose images lie 9.1 Å apart. There, at one mean-value k-point, away from Γ, VASP relaxed 16 defect structures with PBEsol, and then, with r²SCAN+rVV10, the best at each charge that the defect held. A relaxation stops, often at its first step in the second functional, once it is predicted to gain under 4 meV more in the first or 8 meV in the second, and that gain is counted. One that runs out of steps may have up to 50 meV left. The size correction (after Kumagai and Oba) uses a static permittivity of 2.7 to 3.4 by axis. Of three sites it is on the one that is lowest at a charge of 0, by 0.69 and 2.75 eV in PBEsol. Its other charges were started only there, and on another site its levels may differ. Of the 20 sites that C has, only three were calculated.", "The band edges are HSE06's, by our DFT code, 4.7 eV apart. Aligned by the mean electrostatic potential, HSE06's valence-band top lies 0.40 eV below r²SCAN+rVV10's, and its conduction-band bottom 0.34 eV above r²SCAN+rVV10's, whose gap is 3.98 eV with the supercell's settings. Unless it is said below, a deep level stays put while those edges move, so its depth changes by that edge's shift.", "The defect's levels aren't settled, since at a charge of +2 a run didn't finish or didn't settle.", "The study goes on without counting those runs of the defect, so none of the numbers below is settled. The perfect crystal itself may gain by the distortion that one of the defect's states sets off. The states that are counted give no level in the gap.", "At a charge of 0, one H atom nearby moves 1.6 Å, into the empty site, and then has 1 C at 1.09 Å, while one other H atom moves 1.4 Å, and 4 atoms have between them formed 2 C–H bonds of 1.09 Å.", "Formation energy, not settled: −0.03 eV with the Fermi level in mid-gap (−0.03 eV at the valence-band top and −0.03 eV at the conduction-band bottom), with a chemical potential, counted from the element at 0 K, of 0.00 eV for C, in equilibrium with elemental C and solid HCl from the Materials Project. By these energies the crystal can't form from Cl₂ and H₂ at 1000 K and 1 bar (−1.20 eV for Cl and −0.71 eV for H), so, of the growths that its competing phases allow, the one that needs the least of those gases is taken, whether or not it is the best. Where the energy is below zero, the defect would form until it had moved the Fermi level. These energies put the crystal 162 meV per atom above its competing phases of other formulas, so it is taken as level with them, which narrows the chemical potentials' range or fixes them.", "At a charge of +2 at least one starting structure didn't settle, or rearranged the whole cell, and is left out."], "on_the_method": {"known_error": "This sort of defect wasn't checked systematically, but donors' levels deeper than 0.1 eV were 0.4 eV from measured ones on average, and anion vacancies' 0.6 eV; formation energies were 0.5 eV off for Schottky and Frenkel pairs, nearly all in halides, and a like calculation of neutral oxygen vacancies was 0.8 eV off."}}, "run_times": {"this_property": ["Our DFT code, r²SCAN single point, 2 runs (80 atoms): 11 s (18 k-points) and 11 s (48 k-points) on 16 vCPUs.", "Our DFT code, r²SCAN single point with band energies, 3 runs (80 atoms): from 12 s (18 k-points, bands at 29 k-points) to 22 s (30 k-points, bands at 4 k-points) on 16 vCPUs (AMD EPYC), summing to 55 s.", "Our DFT code, HSE06 single point with band energies (80 atoms, 8 k-points, bands at 3 k-points): 4.8 min on 32 vCPUs (AMD EPYC).", "Our DFT code, r²SCAN DFPT Γ-point phonons, permittivity and Born charges with their ground state (80 atoms, 18 k-points, further k-points of its own for the field's response): 11 min on 16 vCPUs (Intel Xeon).", "pydefect, finite-size charge corrections, 16 runs: 2 to 5 s each on 4 vCPUs, summing to 39 s.", "Its runs, timed or not, include those on the perfect crystal, and any on an element, but not those behind its hull of competing phases."]}}